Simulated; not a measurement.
{"formula": "CeYb3S6", "space_group": "P2_1/m", "property": "electronic permittivity and Born charges", "method": {"name": "HSE06 perturbation theory, with the ions held, on the structure from r²SCAN+rVV10", "program": "dft", "known_error": "In our tests of HSE06 on 15 magnetic insulators, beside four in which it gave no value or didn't finish, the electronic permittivity was typically 6% from the measured one, and no crystal's mean error was much over 10%, except in two compounds of Eu, whose values were 20 and 51% too high."}, "notes": ["HSE06, or a U, can also open a gap in a crystal that is really a metal, and an insulator's response then doesn't apply to it.", "The remaining notes are on the crystal's structure and ground state.", "r²SCAN leaves the 4f electron of trivalent Ce at the Fermi level, which can make an insulator a metal. A partly filled 4f shell has several states in r²SCAN, and a calculation can end in one that is up to 0.1 eV per atom above the lowest. r²SCAN binds trivalent Yb too weakly, by about 0.6 eV for each Yb atom beyond its usual error, and divalent YbCl₂ by 0.4, in our tests against measurement. It also puts Yb's filled 4f levels too high, which narrows the gap of a compound of divalent Yb or closes it.", "r²SCAN+rVV10 can give a metal moments that are too large, or that the real one lacks, and can choose the wrong order."], "caution": "Some of these results are doubtful; see the notes after them.", "structure": {"cell": {"a": 11.171, "b": 3.939, "c": 10.859, "beta": 108.98}, "sites": [["Ce", "2e", 0.1972, 0.25, 0.051], ["Yb", "2e", 0, 0.25, 0.6773], ["Yb", "2e", 0.3355, 0.25, 0.443], ["Yb", "2e", 0.5866, 0.25, 0.1622], ["S", "2e", 0.1134, 0.25, 0.4795], ["S", "2e", 0.2495, 0.25, 0.8107], ["S", "2e", 0.5571, 0.25, 0.3932], ["S", "2e", 0.5975, 0.25, 0.9185], ["S", "2e", 0.7756, 0.25, 0.7416], ["S", "2e", 0.9605, 0.25, 0.111]], "relaxed_in": "r²SCAN+rVV10", "starting_structure": "a calculated one from the Materials Project"}, "values": {"electronic_permittivity": null, "refractive_index": null, "principal_refractive_indices": null, "birefringence": null, "reflectance_below_the_gap": null, "electronic_polarisability_Å3_per_formula_unit": null, "electronic_permittivity_tensor": null, "born_charges_e": null}, "ground_state": {"method": "r²SCAN+rVV10", "program": "dft", "energy_above_hull_meV_per_atom": 24, "magnetic_order": "ferrimagnetic", "kind_of_order_is_decided_in_this_method": false}, "notes_on_the_results": {"notes": ["No permittivity is given. In HSE06 the crystal doesn't keep its magnetic order.", "The crystal has no gap in r²SCAN+rVV10, and a separate run found one of 1.17 eV in HSE06. That gap is without spin–orbit coupling, which could narrow or close it.", "The remaining notes are on the crystal's structure and ground state.", "The crystal's relaxation moved far from the starting structure.", "The magnetic order is undecided, since the runs disagree on how the lowest states rank.", "With an open 4f shell on Yb, the crystal may really have a gap: in our tests r²SCAN left none in NaYbS₂, to which HSE06 gave 2.2 eV."]}, "run_times": {"this_property": ["HSE06 single point (20 atoms, 18 k-points, spin-polarised): 58 min on 16 vCPUs (Intel Xeon)."]}}